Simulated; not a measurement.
{"formula": "MoTe2", "space_group": "P6_3/mmc", "property": "a dopant's or impurity's charge states, levels and formation energy", "of": {"defect": "interstitial Al"}, "series": ["Guests between the atoms in MoTe2 (P6_3/mmc)", "Al between the atoms in different crystals"], "results": {"r²SCAN+rVV10": {"method": {"name": "r²SCAN+rVV10 supercell at one k-point, searched from several starting structures in PBEsol, corrected for its size, and set against HSE06's band edges, with the energies of the states that are stable or nearly so from a larger supercell of 114 atoms at four k-points", "program": "VASP 6.6.1 for the supercells and the alignment of the band edges, and our DFT code for the host's permittivities, gap in HSE06 and competing phases, with our own scripts for the search, the relaxations and the size correction", "known_error": "As it's run here, against 10 measured levels of interstitials (all in Si or Ge), this method was 0.08 eV off on average, or 7% of the gap (18% at worst), where guessing mid-gap is 27% off. Any that it didn't find in the gap (2) count as at its edge. That passed our mark. The tests of the method as it's run here weren't blind: the calculation, and our rules for which values count, were refined after results on those cases had been seen, though nothing was fitted to them. Formation energies were checked only for 8 interstitial 3d metals in Si, and were 0.43 eV (16%) from measured ones on average, and mostly too low.", "formation_energies": "They are VASP's, all lowered by 0.05 eV, which is our DFT code's difference from it on single points at a charge of +1, each with its own elements. That is because VASP's PAW files here are lighter."}, "values": {"host_band_gap_in_HSE06_eV": 1.19, "stable_charges": [2, 1, -1], "further_charges_may_be_stable": true, "transition_levels": [{"charges": "+2/+1", "above_valence_band_eV": 0.16, "below_conduction_band_eV": 1.03}, {"charges": "+1/-1", "above_valence_band_eV": 0.6, "below_conduction_band_eV": 0.59}], "formation_energy_with_fermi_level_at_valence_band_top_eV": {"+2": 1.75, "+1": 1.91, "0": 2.57, "-1": 3.1}, "formation_energy_with_fermi_level_in_mid_gap_eV": 2.5, "growth_for_these_energies": {"favours_the_defect": "most", "chemical_potentials_from_elements_at_0_K_eV": {"Al": -0.78}, "in_equilibrium_with": ["solid Mo₃Te₄ from the Materials Project", "solid Al₂Te₃ from the Materials Project"]}, "unpaired_electrons": {"+2": 1, "+1": 0, "-1": 0}, "capture_of_a_carrier": {"check_of_the_relaxation_energy": {"method": "r²SCAN+rVV10 in VASP, on its own structures, corrected for each cell's size", "in_the_first_supercell_at_one_k_point_eV": 0.04, "in_114_atoms_with_four_k_points_eV": 0.03}, "charge_before": 0, "captures": "electron", "zero_phonon_line_eV": 0.66, "relaxation_energy_eV": 0.04, "mean_phonon_energy_meV": null, "huang_rhys_factor": null, "classical_barrier_to_nonradiative_capture_eV": null, "emission_peak_if_radiative_eV": 0.62, "emission_width_at_300_K_eV": 0.11}}, "bader_charges": {"method": "Bader's partition of r²SCAN+rVV10's density in our DFT code, on VASP's structures and spins, in units of e. They are usually much smaller than formal charges.", "by_the_cell's_charge": {"+2": {"guest": 1.67, "nearest_neighbours": [{"element": "Te", "count": 6, "mean_charge": -0.54, "in_the_perfect_crystal": -0.34}]}, "+1": {"guest": 1.45, "nearest_neighbours": [{"element": "Te", "count": 6, "mean_charge": -0.53, "in_the_perfect_crystal": -0.34}]}, "−1": {"guest": 2.14, "nearest_neighbours": [{"element": "Mo", "count": 3, "mean_charge": 0.16, "in_the_perfect_crystal": 0.68}, {"element": "Te", "count": 6, "mean_charge": -0.46, "in_the_perfect_crystal": -0.34}]}}}, "second_code": {"method": "Our DFT code repeated the stable states in r²SCAN+rVV10 as single points on VASP's structures and spins, with its own PAW files and its own energies of the elements. It then searched each for a lower electronic state, with the spin free and the atoms held. The structures, the band edges, any change in a larger supercell and any hydrogen-like estimate are taken from the first calculation, so those aren't checked.", "levels_above_valence_band": {"(+2/+1)": {"VASP_eV": 0.16, "dft_eV": 0.17, "difference_as_percent_of_the_gap": 1.1}, "(+1/−1)": {"VASP_eV": 0.6, "dft_eV": 0.6, "difference_as_percent_of_the_gap": 0.5}}, "formation_energy_from_the_elements_in_mid_gap": {"VASP_eV": 1.77, "dft_eV": 1.72, "difference_as_percent": -2.8}, "search_by_charge": {"+2": "It found no state more than 0.05 eV lower.", "+1": "It found no state more than 0.05 eV lower.", "−1": "It found no state more than 0.05 eV lower."}}}, "HSE06": {"method": {"name": "HSE06 supercell at one k-point, with the atoms relaxed from where r²SCAN+rVV10 left them after a search in PBEsol, and corrected for its size, with r²SCAN+rVV10's changes of energy in a larger supercell of 114 atoms at four k-points", "program": "Our DFT code, after the semilocal runs in VASP 6.6.1, with our own scripts for the search, the relaxations and the size correction", "known_error": "As it's run here, against 9 measured levels of interstitials (all in Si or Ge), this method was 0.13 eV off on average, or 12% of the gap (28% at worst), where guessing mid-gap is 26% off. Any that it didn't find in the gap (2) count as at its edge. That missed our pass mark, since it lacked over a fifth of the levels. It gave no value for 1 more. The tests of the method as it's run here weren't blind: the calculation, and our rules for which values count, were refined after results on those cases had been seen, though nothing was fitted to them."}, "values": {"host_band_gap_eV": 1.21, "stable_charges": null, "transition_levels": [{"charges": "+2/0", "above_valence_band_eV": null, "below_conduction_band_eV": null}, {"charges": "0/-1", "above_valence_band_eV": 0.34, "below_conduction_band_eV": 0.87}], "capture_of_a_carrier": {"check_of_the_relaxation_energy": {"method": "r²SCAN+rVV10 in VASP, on its own structures, corrected for each cell's size", "in_the_first_supercell_at_one_k_point_eV": 0.04, "in_114_atoms_with_four_k_points_eV": 0.03}, "charge_before": 0, "captures": "electron", "zero_phonon_line_eV": 0.87, "relaxation_energy_eV": 0.04, "mean_phonon_energy_meV": null, "huang_rhys_factor": null, "classical_barrier_to_nonradiative_capture_eV": null, "emission_peak_if_radiative_eV": 0.83, "emission_width_at_300_K_eV": 0.11}}}, "DD-RSH-CAM": {"method": {"name": "DD-RSH-CAM supercell at one k-point, with the atoms relaxed from where r²SCAN+rVV10 left them after a search in PBEsol, and corrected for its size, with r²SCAN+rVV10's changes of energy in a larger supercell of 114 atoms at four k-points", "program": "Our DFT code, after the semilocal runs in VASP 6.6.1, with our own scripts for the search, the relaxations and the size correction", "known_error": "As it's run here, against 9 measured levels of interstitials (all in Si or Ge), this method was 0.23 eV off on average, or 20% of the gap (54% at worst), and mostly too high, where guessing mid-gap is 26% off. Any that it didn't find in the gap (2) count as at its edge. That missed our pass mark, since it lacked over a fifth of the levels. It gave no value for 1 more. The tests of the method as it's run here weren't blind: the calculation, and our rules for which values count, were refined after results on those cases had been seen, though nothing was fitted to them."}, "values": {"host_band_gap_eV": 1.14, "stable_charges": [2, 1, 0, -1], "further_charges_may_be_stable": true, "transition_levels": [{"charges": "+2/+1", "above_valence_band_eV": null, "below_conduction_band_eV": null}, {"charges": "+1/0", "above_valence_band_eV": 0.31, "below_conduction_band_eV": 0.83}, {"charges": "0/-1", "above_valence_band_eV": 0.37, "below_conduction_band_eV": 0.77}], "capture_of_a_carrier": {"check_of_the_relaxation_energy": {"method": "r²SCAN+rVV10 in VASP, on its own structures, corrected for each cell's size", "in_the_first_supercell_at_one_k_point_eV": 0.04, "in_114_atoms_with_four_k_points_eV": 0.03}, "charge_before": 0, "captures": "electron", "zero_phonon_line_eV": 0.77, "relaxation_energy_eV": 0.04, "mean_phonon_energy_meV": null, "huang_rhys_factor": null, "classical_barrier_to_nonradiative_capture_eV": null, "emission_peak_if_radiative_eV": 0.73, "emission_width_at_300_K_eV": 0.11}}}}, "agreement": "The functionals r²SCAN+rVV10 and DD-RSH-CAM agree that this defect can turn positive (a donor level) or negative (an acceptor level), but not on its charges: in r²SCAN+rVV10 it is stable at a charge of +2, +1 and −1; in DD-RSH-CAM at +2, +1, 0 and −1. A level counts here however deep it is, and needn't dope the crystal. Further charges may be stable in each. The defect has no settled list of charges in HSE06. The one level that can be compared is (0/−1): HSE06 and DD-RSH-CAM put it 28% and 32% of the way up their gaps, and differ by 4% of the gap. Levels that aren't settled in HSE06 and DD-RSH-CAM are left out of this comparison, and may differ more. These results aren't independent: the hybrids start from r²SCAN+rVV10's structures and spins, or from each other's, and try no other charge, and r²SCAN+rVV10 takes HSE06's band edges.", "formation_energy_from_the_elements_in_mid_gap": {"about": "The guest comes from its element at 0 K, and any atom that it replaces returns to its own, so no compound limits their chemical potentials. The Fermi level is in the middle of HSE06's gap, and each method has its own lowest charge there. The elements have r²SCAN's structures and magnetic orders in each method, but for weak moments and moves worth under 0.05 eV, and any change that r²SCAN found in a larger supercell is added in each. Unless it's noted otherwise, the r²SCAN and rev-vdW-DF2 values are VASP's, shifted by our DFT code's difference from it on single points in r²SCAN. The HSE06 value comes from the same code and supercells as its levels, with no dispersion forces. The rev-vdW-DF2 value comes from single points in VASP on r²SCAN's structures and spins, at each charge within 0.5 eV of the lowest in r²SCAN. HSE06's and rev-vdW-DF2's formation energies haven't been checked against measurements.", "r²SCAN+rVV10": {"program": "VASP, shifted towards our DFT code", "charge": 1, "energy_eV": 1.72}, "HSE06": {"no_value": "It isn't settled in this method."}, "rev-vdW-DF2": {"program": "VASP, shifted towards our DFT code", "charge": 1, "energy_eV": 1.51}, "agreement": {"on_the_sign": "they agree", "spread_eV": 0.21, "spread_as_percent_of_the_mean_size": 13}}, "explaining_quantities": {"about": "These are for the first supercell, and the charges that came out stable, except those whose energy is only an estimate. Each functional relaxes from the last one's structure, and stops once it's predicted to gain under 8 meV more (16 in r²SCAN, after its first step), so distances may be a few hundredths of an Å off its own minimum, or still the last one's. One k-point can split bonds that should be equal, by as much as 6% for a soft centre in a narrow gap, and so a splitting of that size doesn't show a real distortion. A guest's move off its site may be false too. Orbitals are Kohn–Sham ones at the supercell's one k-point, which misses the band edges, and count from that functional's own valence-band top with no correction for the cell's charge, so they aren't transition levels. The nearest atoms needn't all be bonded.", "host_band_edges_on_r²SCAN+rVV10's_structure_with_the_mean_potentials_aligned": {"r²SCAN+rVV10": {"valence_band_top_eV": 0.0, "conduction_band_bottom_eV": 0.86}, "HSE06": {"valence_band_top_eV": -0.25, "conduction_band_bottom_eV": 0.94}}, "host_static_permittivity_in_r²SCAN_principal_values": [8.9, 20.4, 20.4], "r²SCAN+rVV10": {"moments_and_shares": "within VASP's atomic spheres", "by_charge": {"+2": {"no_atom_moved_in_this_functional": true, "nearest_atoms_Å": {"Te": [2.76, 2.76, 2.77, 2.77, 2.77, 2.78]}, "largest_move_of_a_host_atom_Å": 0.1, "the_cell's_moment_μB": 1, "moment_on_the_guest_μB": 0.09, "highest_filled_orbital": {"eV": 0.22, "percent_on_the_guest": 8}, "lowest_empty_orbital": {"eV": 0.44, "percent_on_the_guest": 8}}, "+1": {"nearest_atoms_Å": {"Te": [2.77, 2.77, 2.78, 2.78, 2.79, 2.79]}, "largest_move_of_a_host_atom_Å": 0.11, "the_cell's_moment_μB": 0, "highest_filled_orbital": {"eV": 0.32, "percent_on_the_guest": 8}, "lowest_empty_orbital": {"eV": 1.03, "percent_on_the_guest": 2}}, "-1": {"nearest_atoms_Å": {"Mo": [2.4, 2.41, 2.42], "Te": [2.72, 2.72, 2.73, 2.73, 2.74, 2.74]}, "largest_move_of_a_host_atom_Å": 0.37, "the_cell's_moment_μB": 0, "highest_filled_orbital": {"eV": 0.35, "percent_on_the_guest": 1}, "lowest_empty_orbital": {"eV": 1.12, "percent_on_the_guest": 0}}}}, "HSE06": {"moments_and_shares": "Hirshfeld's and Voronoi's, in our DFT code", "by_charge": {"+3": {"is_settled": false, "nearest_atoms_Å": {"Te": [2.74, 2.75, 2.75, 2.75, 2.75, 2.76]}, "largest_move_of_a_host_atom_Å": 0.09, "the_cell's_moment_μB": 0, "highest_filled_orbital": {"eV": -0.1, "percent_on_the_guest": 0}, "lowest_empty_orbital": {"eV": 0.63, "percent_on_the_guest": 12}}, "+2": {"is_settled": false, "nearest_atoms_Å": {"Te": [2.76, 2.76, 2.77, 2.77, 2.78, 2.78]}, "largest_move_of_a_host_atom_Å": 0.1, "the_cell's_moment_μB": 1, "moment_on_the_guest_μB": 0.11, "highest_filled_orbital": {"eV": 0.26, "percent_on_the_guest": 12}, "lowest_empty_orbital": {"eV": 0.74, "percent_on_the_guest": 13}}, "0": {"is_settled": false, "nearest_atoms_Å": {"Mo": [2.4, 2.4, 2.41], "Te": [2.7, 2.7, 2.74, 2.74, 2.74, 2.74]}, "largest_move_of_a_host_atom_Å": 0.37, "the_cell's_moment_μB": 1, "moment_on_the_guest_μB": 0.04, "highest_filled_orbital": {"eV": -0.06, "percent_on_the_guest": 4}, "lowest_empty_orbital": {"eV": 0.58, "percent_on_the_guest": 6}}, "-1": {"is_settled": false, "nearest_atoms_Å": {"Mo": [2.4, 2.41, 2.41], "Te": [2.71, 2.72, 2.72, 2.72, 2.73, 2.73]}, "largest_move_of_a_host_atom_Å": 0.36, "the_cell's_moment_μB": 0, "highest_filled_orbital": {"eV": 0.24, "percent_on_the_guest": 4}, "lowest_empty_orbital": {"eV": 1.48, "percent_on_the_guest": 0}}}}, "DD-RSH-CAM": {"moments_and_shares": "Hirshfeld's and Voronoi's, in our DFT code", "by_charge": {"+3": {"is_settled": false, "nearest_atoms_Å": {"Te": [2.75, 2.75, 2.75, 2.75, 2.75, 2.76]}, "largest_move_of_a_host_atom_Å": 0.1, "the_cell's_moment_μB": 0, "highest_filled_orbital": {"eV": -0.07, "percent_on_the_guest": 0}, "lowest_empty_orbital": {"eV": 0.6, "percent_on_the_guest": 12}}, "+2": {"is_settled": false, "no_atom_moved_in_this_functional": true, "nearest_atoms_Å": {"Te": [2.77, 2.77, 2.78, 2.78, 2.78, 2.79]}, "largest_move_of_a_host_atom_Å": 0.1, "the_cell's_moment_μB": 1, "moment_on_the_guest_μB": 0.1, "highest_filled_orbital": {"eV": 0.2, "percent_on_the_guest": 12}, "lowest_empty_orbital": {"eV": 0.71, "percent_on_the_guest": 12}}, "+1": {"no_atom_moved_in_this_functional": true, "nearest_atoms_Å": {"Te": [2.78, 2.78, 2.79, 2.79, 2.8, 2.8]}, "largest_move_of_a_host_atom_Å": 0.11, "the_cell's_moment_μB": 0, "highest_filled_orbital": {"eV": 0.32, "percent_on_the_guest": 12}, "lowest_empty_orbital": {"eV": 1.33, "percent_on_the_guest": 6}}, "0": {"nearest_atoms_Å": {"Mo": [2.4, 2.41, 2.41], "Te": [2.71, 2.71, 2.74, 2.74, 2.75, 2.75]}, "largest_move_of_a_host_atom_Å": 0.38, "the_cell's_moment_μB": 1, "moment_on_the_guest_μB": 0.04, "highest_filled_orbital": {"eV": -0.03, "percent_on_the_guest": 5}, "lowest_empty_orbital": {"eV": 0.6, "percent_on_the_guest": 6}}, "-1": {"nearest_atoms_Å": {"Mo": [2.4, 2.41, 2.41], "Te": [2.72, 2.72, 2.72, 2.72, 2.73, 2.73]}, "largest_move_of_a_host_atom_Å": 0.36, "the_cell's_moment_μB": 0, "highest_filled_orbital": {"eV": 0.26, "percent_on_the_guest": 4}, "lowest_empty_orbital": {"eV": 1.43, "percent_on_the_guest": 0}}}}}, "structure": {"host": {"relaxed_in": "r²SCAN+rVV10", "relaxed_by": "our DFT code", "cell": {"a": 3.542, "c": 14.181}, "sites": [["Mo", "2c", "1/3", "2/3", 0.25], ["Te", "4f", "1/3", "2/3", 0.6235]], "starting_structure": "a measured one from the Crystallography Open Database"}, "defect_in_r²SCAN+rVV10": {"supercell_vectors_Å": [[10.627, 0.0, 0.0], [5.313, 9.203, 0.0], [0.0, 0.0, 14.181]], "the_16_nearest_atoms_from_the_guest_by_charge_Å": {"+2": [["Te", 0.0, -2.05, 1.85], ["Te", 0.0, 2.06, -1.84], ["Te", -1.78, 1.04, 1.85], ["Te", 1.78, -1.03, -1.84], ["Te", -1.78, -1.03, -1.85], ["Te", 1.79, 1.04, 1.85], ["Mo", -1.78, 1.03, -3.61], ["Mo", 0.01, -2.06, -3.6], ["Mo", -1.79, -1.03, 3.61], ["Mo", 1.79, -1.03, 3.61], ["Mo", 0.0, 2.07, 3.61], ["Mo", 1.79, 1.03, -3.61], ["Te", -3.54, -2.04, 1.8], ["Te", 3.55, 2.04, -1.8], ["Te", -3.55, 2.05, -1.79], ["Te", 3.55, -2.04, 1.8]], "+1": [["Te", 0.0, -2.07, 1.84], ["Te", 0.0, 2.07, -1.84], ["Te", -1.8, 1.04, 1.85], ["Te", 1.8, -1.04, -1.85], ["Te", -1.8, -1.04, -1.85], ["Te", 1.81, 1.05, 1.85], ["Mo", 1.78, -1.03, 3.61], ["Mo", -1.78, 1.03, -3.61], ["Mo", 0.0, -2.06, -3.61], ["Mo", 0.0, 2.06, 3.61], ["Mo", -1.78, -1.02, 3.61], ["Mo", 1.78, 1.03, -3.61], ["Te", -3.54, 2.05, -1.8], ["Te", 3.55, -2.04, 1.8], ["Te", -3.55, -2.04, 1.81], ["Te", 3.55, 2.05, -1.81]], "-1": [["Mo", -2.08, -1.2, 0.0], ["Mo", 2.1, -1.19, 0.0], ["Mo", 0.01, 2.42, 0.0], ["Te", 0.02, -2.09, 1.75], ["Te", 0.02, -2.08, -1.75], ["Te", -1.8, 1.07, 1.75], ["Te", -1.79, 1.07, -1.76], ["Te", 1.82, 1.06, 1.76], ["Te", 1.81, 1.05, -1.76], ["Mo", -3.56, 2.08, -0.01], ["Mo", 0.02, -4.12, 0.0], ["Mo", 3.57, 2.06, 0.0], ["Te", -3.6, -2.08, 1.93], ["Te", -3.6, -2.08, -1.94], ["Te", 3.64, -2.08, 1.91], ["Te", 3.64, -2.08, -1.92]]}}}, "notes": {"on all the methods": ["Charges from +3 to −1 were calculated, in a supercell of 54 atoms whose images lie 10.6 Å apart. There, at one mean-value k-point, away from Γ, VASP relaxed 82 defect structures with PBEsol, and then, with r²SCAN+rVV10, the best at each charge that the defect held. A relaxation stops, often at its first step in the second functional, once it is predicted to gain under 4 meV more in the first or 8 meV in the second (16 after its first step), and that gain is counted. One that runs out of steps may have up to 50 meV left. The size correction (after Kumagai and Oba) uses a static permittivity of 9 to 20 by axis. That correction takes the crystal as uniform, and served for the search's comparisons of sites, structures and spins in PBEsol and r²SCAN+rVV10, and for relaxation energies. For the formation energies and levels it was then replaced, in each functional and supercell, by a like correction for a Gaussian charge in a stack of dielectric slabs, one for each layer, with 0.5 Å of vacuum between them and the same overall permittivities. That includes a dipole across the nearest gap between layers, whose size was matched to the far atoms' potentials. None of the tests against measurements used the slabs. Of the structures in PBEsol, 60 began from random places, at charges of +3, +2, +1, 0 and −1, and 25 of these came to no usable end. Where PBEsol left other forms near the best there, the lowest few were relaxed in r²SCAN+rVV10 too. Last, four in PBEsol began from the best structure of a nearby charge. That stage found no clearly lower state that is counted.", "Only its likeliest places and some random ones were calculated, so a lower one may have been missed.", "A guest that takes a host atom's site, and leaves that atom between the others, can count as this defect too, but the search often misses such forms. The values aren't compared with those of the two as separate defects, which may cost less.", "Only the nearest neighbours are listed, so longer bonds may be left out.", "Every value leaves out spin–orbit coupling, which in r²SCAN+rVV10 hardly changes the host's gap.", "The host was relaxed with its symmetry kept. On a coarser k-mesh that both codes took, VASP's gap with the supercell's PAW files differs from our DFT code's in HSE06 by −0.004 eV (−0.3%), and in DD-RSH-CAM by +0.008 eV (+0.7%).", "DD-RSH-CAM's share of exact exchange comes from the electronic permittivity in r²SCAN, and wasn't made self-consistent. Fitted to the screening in the random-phase approximation on r²SCAN's bands, its inverse range is 1.32 Å⁻¹.", "The search can still miss a lower structure. In 91 settled defects of a random sample, twelve further random starting structures at each charge that they held lowered the least energy at some Fermi level by over 0.1 eV in 11, in r²SCAN's first supercell. The median of those falls was 0.4 eV (17% of the gap), and the largest 1.9 eV. Counting unstable charges too, 27 of 424 states fell by over 0.1 eV. This record's values include no such further random structures.", "To scale any error here, 0.1 eV is 8.4% of this crystal's gap in HSE06. The tests and other runs of ours that the methods' notes cite mostly used earlier builds of the programs."], "on r²SCAN+rVV10": ["Aligned by the mean electrostatic potential, HSE06's valence-band top lies 0.25 eV below r²SCAN+rVV10's, and its conduction-band bottom 0.08 eV above r²SCAN+rVV10's, whose gap is 0.86 eV with the supercell's settings. Unless it is said below, a deep level stays put while those edges move, so its depth changes by that edge's shift.", "With r²SCAN+rVV10, VASP also relaxed the states that are stable or nearly so in a larger supercell, of 114 atoms whose images lie 15.4 Å apart, and corrected them likewise. That changed their energies by −0.04 eV at +3, −0.07 eV at +2, −0.10 eV at +1, −0.30 eV at 0 and −0.33 eV at −1. In that cell they and the perfect crystal were last relaxed with four k-points in place of one, which by itself changed their energies by up to 0.02 eV, except that a state with a trapped or a widely spread carrier kept one, and takes that change from a state without it. The results include those changes, while the structures and the relaxation that follows a capture are the first cell's. Any other charge takes the change of the nearest one that was repeated. Counting from the valence-band top, the first cell alone gave (+2/+1) at 0.18 eV; (+1/−1) at 0.71 eV. A still larger cell might move (+1/−1) by up to as much again, either way.", "The level (+1/−1) takes more than one electron at once, but there the charge 0 lies 0.07 eV higher, so near that a negative U isn't shown. At a charge of +2 the hole has a wide orbital made of the band's own states, so that hole's energy is counted from the valence-band top, and moves with it from r²SCAN to HSE06.", "At a charge of +2, with one unpaired electron and 72% of the atoms' spin on six Mo and one Al, it has 6 Te at 2.77 Å. At a charge of +1, it has 6 Te at 2.78 Å. At a charge of −1, it has 3 Mo at 2.41 Å and 6 Te at 2.73 Å.", "From its element at 0 K, whatever else that would form, it costs 0.78 eV less.", "At a charge of 0 the defect can capture an electron from the conduction-band bottom, which frees 0.66 eV. The atoms then move, by 1.1 amu^½ Å in mass-weighted distance, and give 0.04 eV to phonons, so the emission peaks at 0.62 eV. They relax too little within the cell for the phonons' energy to be told from noise, but by a classical estimate the band is 0.11 eV wide at half its height at 300 K. As it came, that energy is 23 meV, for a Huang–Rhys factor of 1.8, which is only for information. The two states' parabolas cross 2.3 eV up, which is the classical barrier to capture without light. Any error in HSE06's gap passes into these energies. This capture is at the level (0/−1), 0.53 eV above the valence-band top and 0.66 eV below the conduction-band bottom. That isn't among the levels above, since the state at a charge of 0 misses being stable by 0.07 eV where it comes nearest. In that state, with one unpaired electron and 68% of the atoms' spin on three Mo, it has 3 Mo at 2.42 Å and 6 Te at 2.72 to 2.75 Å. With so little relaxation the barrier can't be told from noise either. In our tests of an earlier version of this method in GaN, emission peaks were 0.15 to 0.9 eV too low, or 4 to 26% of its gap.", "Each layer's mean position in its plane was held, since in a supercell one defect can make whole layers slide, as it couldn't in a large crystal. That near the valence-band top, and at so high a charge, (+2/+1) may not lie in the gap at all, given the error of the correction for the cell's size. No sure result came of the search for a distortion that traps an electron at a charge of +3, so a lower state at a charge of +2 may have been missed.", "These numbers aren't settled, and are only for information. With the Fermi level at the valence-band top, the formation energy came out at 1.85 eV at a charge of +3.", "The chemical potentials rest on energies at 0 K in r²SCAN+rVV10, by our DFT code, of the elements, the host and any competing phases, each relaxed within its symmetry and searched for lower magnetic states in small cells. Those phases were picked from lists of known and predicted crystals by earlier calculations and learned potentials' estimates, so one may have been missed. Unmeasured cells that seem to be only the host with a little of the guest weren't counted."], "on HSE06": ["Our DFT code then relaxed the perfect cell and five of the defect's structures in HSE06, on the same lattice but without dispersion forces. The perfect cell's atoms moved by up to 0.02 Å, which gained 0.13 eV, and the defect's structures were given the same moves beforehand. The valence-band top and the gap of 1.21 eV are HSE06's by our DFT code for the crystal's own cell, whose atoms were relaxed likewise, but on a k-mesh and with its symmetry kept. That widened the gap by 0.02 eV.", "A carrier is widely spread in the hybrid. In so small a cell such a hole's exchange with itself and the size correction tend to make its level too deep, and it may really be shallow. The levels beside a charge of +2 aren't settled. The levels beside a charge of +3 aren't settled.", "A charge of +3 isn't counted, since its last carriers are probably the band's own, which only so small a cell holds near the defect.", "At each structure's end our DFT code searched for a lower electronic state, with the net spin free. The atoms were held in that search, so it can miss a state that is lower only once they have moved. For the states that count it found none more than 0.03 eV lower.", "With r²SCAN+rVV10, VASP also relaxed the states that are stable or nearly so in a larger supercell, of 114 atoms whose images lie 15.4 Å apart, and corrected them likewise. That changed their energies by −0.04 eV at +3, −0.07 eV at +2, −0.10 eV at +1, −0.30 eV at 0 and −0.33 eV at −1. In that cell they and the perfect crystal were last relaxed with four k-points in place of one, which by itself changed their energies by up to 0.02 eV, except that a state with a trapped or a widely spread carrier kept one, and takes that change from a state without it. HSE06 wasn't run in that cell, and its energies at those charges are given the same changes. A still larger cell might move a level by up to as much again, either way. Any other charge takes the change of the nearest one that was repeated.", "As the Fermi level rises through the gap, the defect's charge seems to go from +3 to +2, then 0, then −1. (+3/+2) isn't settled, and came out 0.06 eV above the valence-band top and 1.15 eV below the conduction-band bottom. (+2/0) isn't settled, and came out 0.29 eV above the valence-band top and 0.92 eV below the conduction-band bottom. It takes more than one electron at once, but there the charge +1 lies 0.03 eV higher, so near that a negative U isn't shown. (0/−1) lies 0.34 eV above the valence-band top and 0.87 eV below the conduction-band bottom.", "Counting from the valence-band top, the study from r²SCAN+rVV10's energies, in HSE06's gap of 1.19 eV on r²SCAN's structure, has (+2/+1) at 0.16 eV; (+1/−1) at 0.60 eV.", "At a charge of +3, it has 6 Te at 2.75 Å. At a charge of +2, with one unpaired electron and 60% of the atoms' spin on six Mo and one Al, it has 6 Te at 2.77 Å. At a charge of 0, with one unpaired electron and 46% of the atoms' spin on two Mo, it has 3 Mo at 2.41 Å and 6 Te at 2.70 to 2.74 Å. At a charge of −1, it has 3 Mo at 2.40 Å and 6 Te at 2.72 Å.", "The defect's own relaxation in HSE06 gained 0.02 eV at +3, 0.01 eV at +2, 0.00 eV at +1, 0.02 eV at 0 and 0.01 eV at −1. At a charge of +3 a carrier has a wide orbital, which in so small a cell gains up to 0.09 eV too much by exchange with itself, so it may be bound that much less.", "At a charge of 0 the defect can capture an electron from the conduction-band bottom, which frees 0.87 eV. The atoms then move, by 1.1 amu^½ Å in mass-weighted distance, and give 0.04 eV to phonons, so the emission peaks at 0.83 eV. They relax too little within the cell for the phonons' energy to be told from noise, but by a classical estimate the band is 0.11 eV wide at half its height at 300 K. As it came, that energy is 26 meV, for a Huang–Rhys factor of 1.6, which is only for information. The two states' parabolas cross 4.2 eV up, which is the classical barrier to capture without light. Any error in HSE06's gap passes into these energies. With so little relaxation the barrier can't be told from noise either. This hybrid's light, as it's calculated here, wasn't checked against measurement.", "Each layer's mean position in its plane was held, since in a supercell one defect can make whole layers slide, as it couldn't in a large crystal. That near the valence-band top, and at so high a charge, (+3/+2) and (+2/0) may not lie in the gap at all, given the error of the correction for the cell's size. No sure result came of the search for a distortion that traps an electron at a charge of +3, so a lower state at a charge of +2 may have been missed."], "on DD-RSH-CAM": ["Our DFT code then relaxed the perfect cell and five of the defect's structures in DD-RSH-CAM, on the same lattice but without dispersion forces. The perfect cell's atoms moved by up to 0.02 Å, which gained 0.09 eV, and the defect's structures were given the same moves beforehand. The valence-band top and the gap of 1.14 eV are DD-RSH-CAM's by our DFT code for the crystal's own cell, whose atoms were relaxed likewise, but on a k-mesh and with its symmetry kept. That widened the gap by 0.01 eV. DD-RSH-CAM's share of exact exchange falls from 100% at short range to 6% at long range, which is the inverse of the crystal's electronic permittivity, and is half way between at 0.4 Å. Where a band edge is made of d levels whose shell isn't full, DD-RSH-CAM's gap can be far too wide: by 1 to 3 eV in the monoxides from MnO to NiO (Liu et al., 2020, J. Phys.: Condens. Matter 32, 015502). In our tests it is 0.7 eV too wide in TiO₂, whose shell is empty, and in LiCoO₂, whose cobalt has no moment, it is 6.5 eV where HSE06 gives 4.2.", "A carrier is widely spread in the hybrid. In so small a cell such a hole's exchange with itself and the size correction tend to make its level too deep, and it may really be shallow. The levels beside a charge of +2 aren't settled. The levels beside a charge of +3 aren't settled.", "A charge of +3 isn't counted, since its last carriers are probably the band's own, which only so small a cell holds near the defect.", "At each structure's end our DFT code searched for a lower electronic state, with the net spin free. The atoms were held in that search, so it can miss a state that is lower only once they have moved. For the states that count it found none more than 0.03 eV lower.", "With r²SCAN+rVV10, VASP also relaxed the states that are stable or nearly so in a larger supercell, of 114 atoms whose images lie 15.4 Å apart, and corrected them likewise. That changed their energies by −0.04 eV at +3, −0.07 eV at +2, −0.10 eV at +1, −0.30 eV at 0 and −0.33 eV at −1. In that cell they and the perfect crystal were last relaxed with four k-points in place of one, which by itself changed their energies by up to 0.02 eV, except that a state with a trapped or a widely spread carrier kept one, and takes that change from a state without it. DD-RSH-CAM wasn't run in that cell, and its energies at those charges are given the same changes. A still larger cell might move a level by up to as much again, either way. Any other charge takes the change of the nearest one that was repeated.", "As the Fermi level rises through the gap, the defect's charge seems to go from +3 to +2, then +1, then 0, then −1. (+3/+2) isn't settled, and came out 0.02 eV above the valence-band top and 1.12 eV below the conduction-band bottom. (+2/+1) isn't settled, and came out 0.29 eV above the valence-band top and 0.85 eV below the conduction-band bottom. (+1/0) lies 0.31 eV above the valence-band top and 0.83 eV below the conduction-band bottom. (0/−1) lies 0.37 eV above the valence-band top and 0.77 eV below the conduction-band bottom.", "Counting from the valence-band top, the study from r²SCAN+rVV10's energies, in HSE06's gap of 1.2 eV, has (+2/+1) at 0.16 eV; (+1/−1) at 0.60 eV. That puts (+2/+1) 1.03 eV and (+1/−1) 0.59 eV below HSE06's conduction-band bottom.", "At a charge of +3, it has 6 Te at 2.75 Å. At a charge of +2, with one unpaired electron and 54% of the atoms' spin on six Mo, it has 6 Te at 2.78 Å. At a charge of +1, it has 6 Te at 2.79 Å. At a charge of 0, with one unpaired electron and 46% of the atoms' spin on two Mo, it has 3 Mo at 2.41 Å and 6 Te at 2.71 to 2.75 Å. At a charge of −1, it has 3 Mo at 2.40 Å and 6 Te at 2.72 Å.", "The defect's own relaxation in DD-RSH-CAM gained 0.01 eV at +3, 0.00 eV at +2, 0.00 eV at +1, 0.02 eV at 0 and 0.01 eV at −1. At a charge of +3 a carrier has a wide orbital, which in so small a cell gains up to 0.11 eV too much by exchange with itself, so it may be bound that much less.", "At a charge of 0 the defect can capture an electron from the conduction-band bottom, which frees 0.77 eV. The atoms then move, by 1.0 amu^½ Å in mass-weighted distance, and give 0.04 eV to phonons, so the emission peaks at 0.73 eV. They relax too little within the cell for the phonons' energy to be told from noise, but by a classical estimate the band is 0.11 eV wide at half its height at 300 K. As it came, that energy is 26 meV, for a Huang–Rhys factor of 1.5, which is only for information. The two states' parabolas cross 3.4 eV up, which is the classical barrier to capture without light. Any error in DD-RSH-CAM's gap passes into these energies. With so little relaxation the barrier can't be told from noise either. This hybrid's light, as it's calculated here, wasn't checked against measurement.", "Each layer's mean position in its plane was held, since in a supercell one defect can make whole layers slide, as it couldn't in a large crystal. That near the valence-band top, and at so high a charge, (+3/+2) and (+2/+1) may not lie in the gap at all, given the error of the correction for the cell's size. No sure result came of the search for a distortion that traps an electron at a charge of +3, so a lower state at a charge of +2 may have been missed.", "The charge 0 is stable by only 0.03 eV, which is within this method's error, so it may not be stable at all."]}, "run_times": ["HSE06 single point, with a search for lower states, in our DFT code, 2 runs (54 to 55 atoms): 154 to 1,432 s each on 8 vCPUs (Intel Xeon).", "HSE06 relaxation, with a search for lower states, in our DFT code, 6 runs (54 to 55 atoms): 411 to 3,475 s each on 8 vCPUs (AMD EPYC, Intel Xeon).", "HSE06 band edges of the host in our DFT code (6 atoms): 5 s on 16 vCPUs (AMD EPYC).", "HSE06 relaxation of the host's own cell in our DFT code (6 atoms): 12 s on 8 vCPUs (AMD EPYC).", "HSE06 band edges of the host in our DFT code (6 atoms): 23 s on 8 vCPUs (Intel Xeon).", "DD-RSH-CAM single point, with a search for lower states, in our DFT code, 2 runs (54 to 55 atoms): 178 to 838 s each on 8 vCPUs (Intel Xeon).", "DD-RSH-CAM relaxation, with a search for lower states, in our DFT code, 6 runs (54 to 55 atoms): 408 to 2,265 s each on 8 vCPUs (AMD EPYC, Intel Xeon).", "DD-RSH-CAM band edges of the host in our DFT code (6 atoms): 8 s on 16 vCPUs (AMD EPYC).", "DD-RSH-CAM relaxation of the host's own cell in our DFT code (6 atoms): 12 s on 8 vCPUs (AMD EPYC).", "DD-RSH-CAM band edges of the host in our DFT code (6 atoms): 22 s on 8 vCPUs (Intel Xeon).", "HSE06 single point of a reference in our DFT code (1 atoms): 11 s on 8 vCPUs (AMD EPYC).", "r²SCAN+rVV10 single point, with a search for lower states, in our DFT code, 4 runs (54 to 55 atoms): 150 to 716 s each on 8 vCPUs (AMD EPYC, Intel Xeon).", "r²SCAN+rVV10 single point of a reference in our DFT code (1 atoms): 2 s on 8 vCPUs (AMD EPYC)."]}